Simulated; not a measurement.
{"material": "amorphous SiO₂/largely crystalline HfO₂ with an oxide layer of 50% W and 50% Zr", "family": "dipole layers between amorphous silica and largely crystalline hafnia", "design": {"dopant": "W", "codopant": "Zr", "share": 50}, "added_cations_1e14_per_cm2": {"W": 3.63, "Zr": 3.63}, "method": "Learned potentials made this structure. NEP89 quenched the two films, and PET-MAD relaxed them, and then, with every mass set to 25 u, melted the middle of the stack at 5000 K, held it at 3200 K for 4.5 ps, cooled it to 1400 K in 9 ps and then to 100 K, and relaxed it. r²SCAN at 500 eV (PAW, Γ point, dipole correction) then relaxed it for up to 12 steps, towards 0.12 eV/Å. Atoms tagged 0 stayed where the potentials put them, and those tagged 2 moved as one body. The undoped stacks' and crystalline oxides' values were calculated beforehand in the DFT code, with the same PAW files. A threshold shift is the vacuum step of a blank, which is the same stack with a layer of HfO₂, less this stack's.", "check_against_measurements": "This method missed its check: for six elements, differences between mean shifts were 0.32 V off, where 0.25 was allowed and predicting no change gives 0.44. That supports a large change's direction, and not its size. The other quantities are unchecked. No measured shift was compared for W. No measured shift was compared for Zr.", "limits": "There is no silicon channel, gate metal or fixed charge, and the layer was put at the interface by hand. The potentials have no explicit long-range electrostatics. PET-MAD's energies favour large dipoles more than r²SCAN's do, so it probably exaggerates differences between layers. The slab's free faces can set its gap. The melt's height is fixed by an assumed volume for each oxide, which the added thickness mostly repeats.", "note": "This is one small glass. Its step scatters from glass to glass by 0.6 to 1.2 V, depending on the layer, so only the mean of many is a prediction. A state's shares are as the DFT code divides it among the atoms, and another division would give other shares.", "zero_of_the_shifts": "The blank only adds HfO₂ to HfO₂, which should shift nothing, yet its vacuum step lies 0.26 ± 0.05 V from that of the stack with no layer, for an unknown cause. So the zero of these shifts is unsure by about that much, and those from the blank were mostly more negative than the measured ones. This layer's mean shift is negative from the blank and positive from the stack with no layer, so the calculation doesn't show which way it moves a threshold.", "threshold_shift_of_all_cells_V": {"mean": -0.053, "standard_error": 0.065, "cells": 128, "mean_from_the_stack_with_no_layer": 0.211}, "r2SCAN": {"vacuum_step_hafnia_less_silica_eV": -2.387, "slab_gap_eV": 3.55, "highest_filled_state_shares": {"Si": 0.03, "O": 0.96, "Hf": 0.0, "W": 0.0, "Zr": 0.01}, "lowest_empty_state_shares": {"Si": 0.01, "O": 0.38, "Hf": 0.04, "W": 0.55, "Zr": 0.01}, "threshold_shift_V": 0.554, "largest_force_left_eV_per_angstrom": 0.074, "dopants": {"W": {"effective_coordination_number": 4.04, "oxygen_bond_angstrom": 1.797, "share_of_its_oxygens_on_Si": 0.29, "share_of_its_oxygens_on_Hf": 0.18}, "Zr": {"effective_coordination_number": 5.1, "oxygen_bond_angstrom": 2.067, "share_of_its_oxygens_on_Si": 0.36, "share_of_its_oxygens_on_Hf": 0.45}}, "Si_O_Si_bridges": 41, "oxygens_on_one_Si": 14, "O_O_bonds": 0}, "structure_from_the_learned_potentials": {"cell_angstrom": [10.5, 10.5, 30.0], "elements": "Si O O O O Si O Si O O O O O O O O Si O O O O Si Si O Si Si Si Si O O O O O O O O O Si O O O Si Si O O O Si O Si Si Si Si O O Si O O O O O O O Si Si O O Si Si O Si O O Hf O O O Hf O O Hf O Hf Hf Hf O O O Hf Hf Hf O O O O O O O O O O O Hf O Hf Hf O O O Hf Hf O Hf O Hf O O O O O Hf Hf O O O O O Hf O O O O Hf Hf O Hf O O O O O O O Hf Hf O O W O O O O O O O O Zr O O O O W O W Zr Zr W O Zr O O O O", "tags": "1111100110011010000000000111011101111111110010011001101101101011000000012121111111212112121212121221222211211111112122222122211122122111222212221111111111111111111111111111", "positions_angstrom": [[2.076, 8.217, 12.824], [6.341, 3.285, 11.096], [8.994, 1.475, 11.075], [2.335, 7.035, 11.736], [4.008, 0.159, 10.247], [8.188, 0.898, 6.754], [1.486, 5.811, 5.106], [2.634, 0.249, 11.095], [0.051, 5.796, 11.826], [5.612, 6.841, 7.102], [10.018, 4.666, 8.365], [8.3, 3.332, 9.461], [4.805, 3.295, 15.676], [2.063, 1.444, 7.726], [8.488, 9.461, 10.483], [3.98, 1.221, 5.777], [5.26, 0.381, 6.348], [0.76, 6.857, 7.421], [5.217, 0.581, 7.948], [10.128, 4.132, 5.858], [8.543, 2.496, 7.081], [6.962, 6.324, 7.901], [1.515, 7.2, 6.015], [6.756, 0.891, 5.942], [4.861, 9.972, 9.056], [1.552, 5.696, 11.293], [9.576, 2.503, 10.023], [10.072, 0.926, 17.715], [9.312, 0.175, 5.78], [2.335, 1.711, 11.729], [8.1, 5.135, 11.276], [2.195, 4.342, 11.945], [3.102, 7.544, 6.228], [6.693, 0.719, 11.829], [5.104, 2.641, 13.171], [0.576, 8.337, 13.323], [6.192, 9.335, 9.649], [4.964, 3.878, 14.209], [1.441, 10.484, 10.016], [10.274, 1.701, 8.832], [6.547, 5.368, 9.202], [6.487, 2.255, 12.369], [1.259, 4.335, 5.819], [4.125, 8.691, 8.363], [1.598, 5.686, 9.679], [7.865, 5.227, 7.035], [2.407, 1.551, 6.095], [8.611, 3.938, 16.036], [9.064, 5.716, 12.394], [0.943, 5.465, 8.242], [9.067, 4.085, 7.114], [7.69, 9.183, 9.087], [5.19, 7.89, 16.012], [0.387, 9.993, 7.645], [8.238, 0.162, 11.583], [0.191, 9.912, 17.909], [1.448, 0.438, 5.399], [0.504, 2.695, 13.402], [6.41, 5.41, 16.667], [7.754, 7.709, 8.333], [0.263, 3.238, 10.82], [8.077, 10.421, 8.1], [7.252, 4.308, 10.23], [1.333, 2.958, 12.025], [0.643, 8.482, 5.462], [5.111, 9.277, 6.023], [0.287, 9.986, 6.021], [4.492, 8.036, 6.906], [2.027, 2.975, 5.362], [0.948, 0.635, 8.646], [1.867, 4.512, 7.322], [3.801, 5.035, 14.082], [8.47, 9.764, 23.356], [1.073, 4.589, 19.231], [4.589, 9.757, 24.842], [3.211, 1.017, 19.546], [10.074, 1.121, 20.724], [7.724, 2.413, 13.456], [8.727, 1.011, 18.855], [2.234, 6.247, 19.65], [0.999, 7.868, 19.038], [4.907, 7.983, 20.798], [0.635, 1.002, 24.453], [2.351, 9.601, 19.257], [7.355, 1.015, 23.073], [8.685, 4.529, 19.277], [6.33, 4.814, 14.05], [5.886, 1.01, 24.466], [7.511, 6.299, 19.642], [3.227, 6.248, 23.362], [3.517, 9.659, 21.172], [1.78, 9.75, 24.88], [6.085, 6.234, 21.126], [4.589, 6.251, 24.844], [3.512, 6.212, 21.255], [1.782, 6.247, 24.881], [8.75, 9.876, 21.122], [7.034, 6.263, 24.894], [1.784, 2.748, 24.88], [0.767, 6.339, 21.033], [4.639, 4.507, 22.878], [0.637, 8.0, 24.457], [4.635, 1.005, 22.881], [0.636, 4.5, 24.456], [2.253, 2.899, 19.485], [9.775, 1.501, 16.254], [4.592, 2.759, 24.835], [3.519, 2.878, 21.201], [4.828, 4.255, 17.46], [10.153, 8.135, 20.762], [0.589, 1.712, 18.759], [4.815, 0.878, 20.796], [6.177, 4.727, 19.139], [10.136, 4.511, 20.743], [9.882, 1.014, 22.869], [3.628, 4.651, 19.269], [9.886, 8.008, 22.873], [4.639, 7.999, 22.884], [9.839, 9.763, 24.827], [5.886, 4.51, 24.468], [8.472, 6.263, 23.362], [3.285, 2.76, 17.678], [7.357, 8.011, 23.076], [7.035, 2.761, 24.888], [7.032, 9.761, 24.886], [8.767, 6.254, 21.228], [4.937, 4.501, 20.839], [6.257, 7.895, 19.239], [2.108, 1.0, 23.065], [9.841, 6.258, 24.835], [8.719, 2.693, 21.112], [8.47, 2.764, 23.358], [3.225, 9.751, 23.363], [0.773, 9.905, 20.656], [7.355, 9.624, 19.406], [9.001, 10.303, 12.938], [9.884, 4.512, 22.872], [2.113, 7.998, 23.072], [7.357, 4.517, 23.078], [2.109, 4.499, 23.067], [0.786, 2.754, 21.036], [9.843, 2.76, 24.829], [5.888, 8.007, 24.471], [3.225, 2.751, 23.358], [8.993, 4.788, 13.754], [6.078, 2.609, 17.782], [7.6, 5.28, 15.322], [9.821, 8.853, 15.785], [6.077, 9.707, 21.066], [8.178, 6.915, 15.215], [7.342, 9.445, 17.309], [5.716, 0.421, 18.966], [3.45, 5.628, 16.736], [5.245, 0.266, 15.803], [8.523, 7.188, 12.647], [4.383, 1.065, 17.462], [7.126, 9.182, 14.363], [9.733, 6.592, 17.354], [1.255, 5.429, 14.851], [2.99, 7.716, 14.115], [0.157, 8.027, 17.127], [3.074, 10.094, 17.493], [2.754, 6.175, 15.136], [9.155, 8.567, 13.863], [9.356, 2.715, 14.505], [6.238, 9.251, 15.877], [8.757, 8.026, 19.338], [7.399, 2.903, 19.231], [2.638, 9.617, 12.239], [1.686, 7.521, 16.403], [3.491, 7.894, 19.314], [6.019, 2.655, 20.702]]}, "structure_after_r2SCAN": {"cell_angstrom": [10.5, 10.5, 30.0], "elements": "Si O O O O Si O Si O O O O O O O O Si O O O O Si Si O Si Si Si Si O O O O O O O O O Si O O O Si Si O O O Si O Si Si Si Si O O Si O O O O O O O Si Si O O Si Si O Si O O Hf O O O Hf O O Hf O Hf Hf Hf O O O Hf Hf Hf O O O O O O O O O O O Hf O Hf Hf O O O Hf Hf O Hf O Hf O O O O O Hf Hf O O O O O Hf O O O O Hf Hf O Hf O O O O O O O Hf Hf O O W O O O O O O O O Zr O O O O W O W Zr Zr W O Zr O O O O", "tags": "1111100110011010000000000111011101111111110010011001101101101011000000012121111111212112121212121221222211211111112122222122211122122111222212221111111111111111111111111111", "positions_angstrom": [[2.238, 8.257, 12.831], [6.532, 3.452, 11.332], [9.069, 1.528, 11.122], [2.484, 7.101, 11.714], [4.024, 0.186, 10.236], [8.188, 0.898, 6.754], [1.486, 5.811, 5.106], [2.659, 0.297, 11.085], [0.19, 5.919, 11.906], [5.612, 6.841, 7.102], [10.018, 4.666, 8.365], [8.33, 3.37, 9.527], [5.11, 3.574, 15.958], [2.063, 1.444, 7.726], [8.476, 9.52, 10.489], [3.98, 1.221, 5.777], [5.26, 0.381, 6.348], [0.76, 6.857, 7.421], [5.217, 0.581, 7.948], [10.128, 4.132, 5.858], [8.543, 2.496, 7.081], [6.962, 6.324, 7.901], [1.515, 7.2, 6.015], [6.756, 0.891, 5.942], [4.861, 9.972, 9.056], [1.655, 5.78, 11.281], [9.627, 2.546, 10.049], [10.365, 1.426, 17.926], [9.312, 0.175, 5.78], [2.384, 1.768, 11.71], [8.275, 5.325, 11.227], [2.305, 4.417, 11.906], [3.102, 7.544, 6.228], [6.814, 0.848, 12.006], [5.339, 2.796, 13.444], [0.76, 8.318, 13.402], [6.19, 9.34, 9.66], [5.169, 4.065, 14.439], [1.457, 10.502, 10.025], [10.291, 1.72, 8.854], [6.594, 5.397, 9.244], [6.684, 2.39, 12.574], [1.259, 4.335, 5.819], [4.125, 8.691, 8.363], [1.609, 5.733, 9.67], [7.865, 5.227, 7.035], [2.407, 1.551, 6.095], [8.801, 4.258, 16.161], [9.18, 5.883, 12.411], [0.943, 5.465, 8.242], [9.067, 4.085, 7.114], [7.689, 9.192, 9.092], [5.611, 8.397, 16.506], [0.387, 9.993, 7.645], [8.304, 0.216, 11.608], [0.452, 10.397, 18.059], [1.448, 0.438, 5.399], [0.652, 2.868, 13.433], [6.671, 5.811, 16.785], [7.754, 7.709, 8.333], [0.316, 3.306, 10.832], [8.077, 10.421, 8.1], [7.356, 4.41, 10.307], [1.424, 3.048, 12.005], [0.643, 8.482, 5.462], [5.111, 9.277, 6.023], [0.287, 9.986, 6.021], [4.492, 8.036, 6.906], [2.027, 2.975, 5.362], [0.948, 0.635, 8.646], [1.867, 4.512, 7.322], [3.885, 5.091, 14.282], [8.799, 10.317, 23.591], [1.389, 5.13, 19.483], [4.918, 10.31, 25.077], [3.533, 1.558, 19.791], [10.392, 1.662, 20.945], [7.953, 2.531, 13.634], [9.046, 1.55, 19.09], [2.547, 6.8, 19.868], [1.332, 8.408, 19.227], [5.226, 8.54, 21.035], [0.964, 1.555, 24.688], [2.679, 10.14, 19.466], [7.684, 1.568, 23.308], [9.012, 5.085, 19.506], [6.472, 5.073, 14.212], [6.216, 1.563, 24.701], [7.823, 6.848, 19.903], [3.556, 6.801, 23.597], [3.837, 10.203, 21.411], [2.109, 10.303, 25.115], [6.401, 6.779, 21.375], [4.918, 6.804, 25.078], [3.825, 6.757, 21.482], [2.111, 6.8, 25.116], [9.079, 10.443, 21.374], [7.364, 6.816, 25.129], [2.114, 3.302, 25.114], [1.095, 6.9, 21.261], [4.968, 5.06, 23.113], [0.966, 8.554, 24.692], [4.964, 1.558, 23.116], [0.966, 5.053, 24.691], [2.564, 3.428, 19.701], [10.062, 1.955, 16.453], [4.921, 3.312, 25.07], [3.824, 3.451, 21.43], [5.132, 4.744, 17.678], [10.501, 8.682, 20.985], [0.904, 2.208, 18.963], [5.139, 1.419, 21.018], [6.498, 5.279, 19.363], [10.456, 5.057, 20.974], [10.211, 1.567, 23.104], [3.948, 5.203, 19.47], [10.216, 8.562, 23.108], [4.969, 8.553, 23.119], [10.169, 10.317, 25.062], [6.215, 5.063, 24.703], [8.802, 6.816, 23.597], [3.572, 3.28, 17.919], [7.686, 8.565, 23.311], [7.364, 3.314, 25.123], [7.361, 10.314, 25.12], [9.093, 6.767, 21.479], [5.24, 5.055, 21.059], [6.579, 8.449, 19.497], [2.438, 1.553, 23.3], [10.17, 6.811, 25.07], [9.029, 3.247, 21.34], [8.8, 3.317, 23.592], [3.554, 10.304, 23.598], [1.092, 10.458, 20.852], [7.685, 10.165, 19.672], [9.156, 10.299, 12.888], [10.213, 5.065, 23.107], [2.442, 8.552, 23.307], [7.686, 5.07, 23.312], [2.438, 5.052, 23.302], [1.093, 3.284, 21.257], [10.172, 3.313, 25.064], [6.217, 8.56, 24.706], [3.554, 3.305, 23.593], [9.102, 4.967, 13.793], [6.366, 3.114, 18.086], [7.816, 5.569, 15.42], [10.223, 9.273, 15.813], [6.4, 10.266, 21.334], [8.564, 7.141, 15.358], [7.831, 9.966, 17.594], [6.005, 0.891, 19.187], [3.753, 6.001, 16.837], [5.679, 0.739, 16.091], [8.63, 7.336, 12.751], [4.708, 1.602, 17.644], [7.494, 9.493, 14.685], [9.984, 7.224, 17.594], [1.376, 5.609, 15.143], [3.196, 7.782, 14.109], [0.505, 8.554, 17.233], [3.355, 10.655, 17.703], [2.901, 6.356, 15.269], [9.382, 8.696, 13.958], [9.582, 3.01, 14.619], [6.665, 9.72, 16.219], [9.058, 8.554, 19.654], [7.725, 3.463, 19.486], [2.706, 9.691, 12.258], [1.983, 7.837, 16.527], [3.822, 8.441, 19.547], [6.326, 3.202, 20.938]]}, "run_times": ["melt and quench of 2 cells with the learned potential PET-MAD, 64 runs (172 atoms): 2,809 to 6,011 s each on 4 vCPUs (AMD EPYC, Intel Xeon).", "r²SCAN relaxation, 128 runs (172 atoms): 131 to 934 s each on 16 vCPUs (AMD EPYC, Intel Xeon).", "HSE06 single point, 4 runs (172 atoms): 763 to 1,164 s each on 16 vCPUs (Intel Xeon)."]}